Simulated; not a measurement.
{"formula": "Hf2TiNi3", "space_group": "Pmmn", "property": "electric field gradients and quadrupole couplings", "method": {"name": "r²SCAN", "program": "our DFT code", "known_error": "In our tests on 74 crystals, 83 quadrupole couplings of various elements lay typically 10% from the measured ones, and within 25% four times in five, though small ones can be far off."}, "notes": ["The gradients are for atoms at rest. Vzz is the tensor's principal value of largest size. A coupling is the size of eQVzz/h, for the isotope's tabulated quadrupole moment Q (Stone, IAEA, INDC(NDS)-0833, 2021). A site's number counts its element's sites in the structure's order.", "Spin–orbit coupling is left out, which can move the gradients at and beside Hf. In our tests it moved some heavy elements' by next to nothing, and Bi's in Bi₂Se₃ by over half."], "caution": "Some of these results are doubtful; see the notes after them.", "structure": {"origin_choice": 2, "cell": {"a": 3.988, "b": 13.876, "c": 3.286}, "sites": [["Hf", "4e", 0.25, 0.5764, 0.2309], ["Ti", "2a", 0.25, 0.25, 0.781], ["Ni", "2b", 0.25, 0.75, 0.7198], ["Ni", "4e", 0.25, 0.118, 0.2732]], "relaxed_in": "r²SCAN", "starting_structure": "a calculated one from the Alexandria database"}, "values": {"sites": {"Hf": {"Vzz_1e21_V_per_m2": 4.61, "asymmetry": 0.03, "isotope": "177Hf", "quadrupole_coupling_size_MHz": 375, "highest_NQR_line_MHz": 80.4}, "Ti": {"Vzz_1e21_V_per_m2": 2.17, "asymmetry": 0.58, "Vzz_axis": "along a", "isotope": "49Ti", "quadrupole_coupling_size_MHz": 12.9, "highest_NQR_line_MHz": 2.68}, "Ni1": {"Vzz_1e21_V_per_m2": -4.33, "asymmetry": 0.44, "isotope": "61Ni", "quadrupole_coupling_size_MHz": 17.0, "highest_NQR_line_MHz": 8.76}, "Ni2": {"Vzz_1e21_V_per_m2": 2.74, "asymmetry": 0.7, "isotope": "61Ni", "quadrupole_coupling_size_MHz": 10.7, "highest_NQR_line_MHz": 5.78}}}, "ground_state": {"method": "r²SCAN", "program": "our DFT code", "energy_above_hull_meV_per_atom": 15, "magnetic_order": "none"}, "notes_on_the_results": {"notes": ["The gradient at Ni1 and Ni2 is less sure than the known error says. In our repeats of gradients over 0.3 × 10²¹ V/m² that passed our other checks, our DFT code's and VASP's sizes differed by over a quarter at 17 of 48 sites of Ni and 12 of 44 of Ir, against 4% of all others.", "At Hf, Ni1 and Ni2, a coarser mesh of k-points may change the gradient by up to a quarter, or by 0.04 × 10²¹ V/m² where it is small."]}, "run_times": {"this_property": ["Our DFT code, r²SCAN single point with electric field gradients, 2 runs (12 atoms): 17 s (504 k-points) and 31 s (1,008 k-points) on 16 vCPUs (AMD EPYC)."]}}